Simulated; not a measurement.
{"series": "A molecule breaks one of a surface atom's bonds (the etchant: HF; the surface: Si₀.₅Ge₀.₅(100)-(2×1), with one H on each dimer atom; the site: 5; the bond: to *Si (a back bond); the atom's end groups: F; the atom's bonds to the solid: 3)", "what_changes": "the proton's relay", "about": "These values are gathered from the members' own records, and the series may have further members that aren't given here. A pair of members is compared in the methods that have both. The methods disagree on it if two put it in opposite orders, each by more than any stated margin, and it's otherwise too close to tell if one is within that margin. Signs are counted likewise. A percentage is null where the mean size is within the margin. Agreement between methods doesn't show that they're right.", "quantities": [{"quantity": "the barrier from the lowest earlier minimum on the surface to the saddle, in eV", "methods_and_checks": ["Plane-wave PAW DFT on slabs in VASP 6.6.1, with no zero-point terms. A learned potential proposed the structures, r²SCAN+rVV10 converged them, and any other method is a single point on those. Where 17 saddles from the same search were set against experiments, mostly for small molecules on silicon and metals, r²SCAN+rVV10's energy from the gas was off by 0.38 eV on average (70% of their mean size), and too low in 16. Against seven measured activation energies of eliminations from silanes, halodisilanes and germanes in the gas, r²SCAN+rVV10 with zero-point terms was off by 0.18 eV on average (8%), and missed our mark on the changes between like reactions (0.28 eV off, or about 100% of their mean size). On those molecules ωB97M-V (7%) and CCSD(T) (5%) met our marks. The highest step of one atom's removal didn't predict the measured activation energies of eight whole etches of Si and SiO₂, and missed our mark. Three of those, all by halogens or their atoms, had a stage for which no path to a stable product was found, and the other five were off by 0.8 eV on average (about 80%). These checks, and any counts of repeated searches, are from calculations in our DFT code, another code. The quickest 26 of 28 steps that were searched afresh in both codes had the same sort of outcome, though in one a search found only a part of the path. Their r²SCAN+rVV10 barriers and other energies differed by a mean 0.018 eV (under 2%), and by at most 0.05 eV but for two reaction energies (0.13 and 0.28 eV), whose searches probably found different products. The other 2 weren't compared. RPBE has no dispersion term, so can put a state that dispersion binds, as it does a large adsorbed molecule, far too high. The methods' agreement is therefore also counted without it. A value “on a cluster” is a hybrid's on the slab, corrected to the named method on a cluster that is cut from it, and so isn't independent of that hybrid's."], "members": [{"member": "H₂O", "note": "Its own record lists a doubt.", "r²SCAN+rVV10": 1.74, "HSE06-D3(BJ)": 1.96, "rev-vdW-DF2": 1.7, "RPBE": 2.03, "ωB97M-V on a cluster": 2.04}, {"member": "none", "note": "Its own record lists a doubt.", "r²SCAN+rVV10": 1.84, "HSE06-D3(BJ)": 2.0, "rev-vdW-DF2": 1.76, "RPBE": 1.79, "ωB97M-V on a cluster": 2.1}], "agreement": {"margin": 0.03, "all methods but RPBE and ωB97M-V on a cluster": {"on_each_member's_sign": {"agree": 2, "disagree": 0}, "on_each_pair's_order": {"agree": 1, "disagree": 0}}, "all methods": {"on_each_member's_sign": {"agree": 2, "disagree": 0}, "on_each_pair's_order": {"agree": 0, "disagree": 1}}, "HSE06-D3(BJ) against r²SCAN+rVV10": {"on_each_member's_sign": {"agree": 2, "disagree": 0}, "on_each_pair's_order": {"agree": 1, "disagree": 0}, "mean_difference": 0.19, "mean_absolute_difference_as_percent_of_the_mean_size": 10.6, "mean_absolute_difference_in_changes_between_members_as_percent_of_their_mean_size": 60.0}, "rev-vdW-DF2 against r²SCAN+rVV10": {"on_each_member's_sign": {"agree": 2, "disagree": 0}, "on_each_pair's_order": {"agree": 1, "disagree": 0}, "mean_difference": -0.06, "mean_absolute_difference_as_percent_of_the_mean_size": 3.4, "mean_absolute_difference_in_changes_between_members_as_percent_of_their_mean_size": 40.0}, "RPBE against r²SCAN+rVV10": {"on_each_member's_sign": {"agree": 2, "disagree": 0}, "on_each_pair's_order": {"agree": 0, "disagree": 1}, "mean_difference": 0.12, "mean_absolute_difference_as_percent_of_the_mean_size": 9.5, "mean_absolute_difference_in_changes_between_members_as_percent_of_their_mean_size": 340.0}, "ωB97M-V on a cluster against r²SCAN+rVV10": {"on_each_member's_sign": {"agree": 2, "disagree": 0}, "on_each_pair's_order": {"agree": 1, "disagree": 0}, "mean_difference": 0.28, "mean_absolute_difference_as_percent_of_the_mean_size": 15.6, "mean_absolute_difference_in_changes_between_members_as_percent_of_their_mean_size": 40.0}}}, {"quantity": "the largest rise on the whole way from the reactants to the products, any desorption included, in eV", "methods_and_checks": ["Plane-wave PAW DFT on slabs in VASP 6.6.1, with no zero-point terms. A learned potential proposed the structures, r²SCAN+rVV10 converged them, and any other method is a single point on those. Where 17 saddles from the same search were set against experiments, mostly for small molecules on silicon and metals, r²SCAN+rVV10's energy from the gas was off by 0.38 eV on average (70% of their mean size), and too low in 16. Against seven measured activation energies of eliminations from silanes, halodisilanes and germanes in the gas, r²SCAN+rVV10 with zero-point terms was off by 0.18 eV on average (8%), and missed our mark on the changes between like reactions (0.28 eV off, or about 100% of their mean size). On those molecules ωB97M-V (7%) and CCSD(T) (5%) met our marks. The highest step of one atom's removal didn't predict the measured activation energies of eight whole etches of Si and SiO₂, and missed our mark. Three of those, all by halogens or their atoms, had a stage for which no path to a stable product was found, and the other five were off by 0.8 eV on average (about 80%). These checks, and any counts of repeated searches, are from calculations in our DFT code, another code. The quickest 26 of 28 steps that were searched afresh in both codes had the same sort of outcome, though in one a search found only a part of the path. Their r²SCAN+rVV10 barriers and other energies differed by a mean 0.018 eV (under 2%), and by at most 0.05 eV but for two reaction energies (0.13 and 0.28 eV), whose searches probably found different products. The other 2 weren't compared. RPBE has no dispersion term, so can put a state that dispersion binds, as it does a large adsorbed molecule, far too high. The methods' agreement is therefore also counted without it. A value “on a cluster” is a hybrid's on the slab, corrected to the named method on a cluster that is cut from it, and so isn't independent of that hybrid's."], "members": [{"member": "H₂O", "note": "Its own record lists a doubt.", "r²SCAN+rVV10": 1.74, "HSE06-D3(BJ)": 1.96, "rev-vdW-DF2": 1.7, "RPBE": 2.03, "ωB97M-V on a cluster": 2.04}, {"member": "none", "note": "Its own record lists a doubt.", "r²SCAN+rVV10": 1.84, "HSE06-D3(BJ)": 2.0, "rev-vdW-DF2": 1.76, "RPBE": 1.79, "ωB97M-V on a cluster": 2.1}], "agreement": {"margin": 0.03, "all methods but RPBE and ωB97M-V on a cluster": {"on_each_member's_sign": {"agree": 2, "disagree": 0}, "on_each_pair's_order": {"agree": 1, "disagree": 0}}, "all methods": {"on_each_member's_sign": {"agree": 2, "disagree": 0}, "on_each_pair's_order": {"agree": 0, "disagree": 1}}, "HSE06-D3(BJ) against r²SCAN+rVV10": {"on_each_member's_sign": {"agree": 2, "disagree": 0}, "on_each_pair's_order": {"agree": 1, "disagree": 0}, "mean_difference": 0.19, "mean_absolute_difference_as_percent_of_the_mean_size": 10.6, "mean_absolute_difference_in_changes_between_members_as_percent_of_their_mean_size": 60.0}, "rev-vdW-DF2 against r²SCAN+rVV10": {"on_each_member's_sign": {"agree": 2, "disagree": 0}, "on_each_pair's_order": {"agree": 1, "disagree": 0}, "mean_difference": -0.06, "mean_absolute_difference_as_percent_of_the_mean_size": 3.4, "mean_absolute_difference_in_changes_between_members_as_percent_of_their_mean_size": 40.0}, "RPBE against r²SCAN+rVV10": {"on_each_member's_sign": {"agree": 2, "disagree": 0}, "on_each_pair's_order": {"agree": 0, "disagree": 1}, "mean_difference": 0.12, "mean_absolute_difference_as_percent_of_the_mean_size": 9.5, "mean_absolute_difference_in_changes_between_members_as_percent_of_their_mean_size": 340.0}, "ωB97M-V on a cluster against r²SCAN+rVV10": {"on_each_member's_sign": {"agree": 2, "disagree": 0}, "on_each_pair's_order": {"agree": 1, "disagree": 0}, "mean_difference": 0.28, "mean_absolute_difference_as_percent_of_the_mean_size": 15.6, "mean_absolute_difference_in_changes_between_members_as_percent_of_their_mean_size": 40.0}}}, {"quantity": "the saddle's energy from the gas, in eV", "methods_and_checks": ["Plane-wave PAW DFT on slabs in VASP 6.6.1, with no zero-point terms. A learned potential proposed the structures, r²SCAN+rVV10 converged them, and any other method is a single point on those. Where 17 saddles from the same search were set against experiments, mostly for small molecules on silicon and metals, r²SCAN+rVV10's energy from the gas was off by 0.38 eV on average (70% of their mean size), and too low in 16. Against seven measured activation energies of eliminations from silanes, halodisilanes and germanes in the gas, r²SCAN+rVV10 with zero-point terms was off by 0.18 eV on average (8%), and missed our mark on the changes between like reactions (0.28 eV off, or about 100% of their mean size). On those molecules ωB97M-V (7%) and CCSD(T) (5%) met our marks. The highest step of one atom's removal didn't predict the measured activation energies of eight whole etches of Si and SiO₂, and missed our mark. Three of those, all by halogens or their atoms, had a stage for which no path to a stable product was found, and the other five were off by 0.8 eV on average (about 80%). These checks, and any counts of repeated searches, are from calculations in our DFT code, another code. The quickest 26 of 28 steps that were searched afresh in both codes had the same sort of outcome, though in one a search found only a part of the path. Their r²SCAN+rVV10 barriers and other energies differed by a mean 0.018 eV (under 2%), and by at most 0.05 eV but for two reaction energies (0.13 and 0.28 eV), whose searches probably found different products. The other 2 weren't compared. RPBE has no dispersion term, so can put a state that dispersion binds, as it does a large adsorbed molecule, far too high. The methods' agreement is therefore also counted without it. A value “on a cluster” is a hybrid's on the slab, corrected to the named method on a cluster that is cut from it, and so isn't independent of that hybrid's."], "members": [{"member": "H₂O", "note": "Its own record lists a doubt.", "r²SCAN+rVV10": 0.66, "HSE06-D3(BJ)": 0.99, "rev-vdW-DF2": 0.68, "RPBE": 1.57, "ωB97M-V on a cluster": 1.09}, {"member": "none", "note": "Its own record lists a doubt.", "r²SCAN+rVV10": 1.26, "HSE06-D3(BJ)": 1.51, "rev-vdW-DF2": 1.24, "RPBE": 1.61, "ωB97M-V on a cluster": 1.57}], "agreement": {"margin": 0.03, "all methods but RPBE and ωB97M-V on a cluster": {"on_each_member's_sign": {"agree": 2, "disagree": 0}, "on_each_pair's_order": {"agree": 1, "disagree": 0}}, "all methods": {"on_each_member's_sign": {"agree": 2, "disagree": 0}, "on_each_pair's_order": {"agree": 1, "disagree": 0}}, "HSE06-D3(BJ) against r²SCAN+rVV10": {"on_each_member's_sign": {"agree": 2, "disagree": 0}, "on_each_pair's_order": {"agree": 1, "disagree": 0}, "mean_difference": 0.29, "mean_absolute_difference_as_percent_of_the_mean_size": 30.2, "mean_absolute_difference_in_changes_between_members_as_percent_of_their_mean_size": 13.3}, "rev-vdW-DF2 against r²SCAN+rVV10": {"on_each_member's_sign": {"agree": 2, "disagree": 0}, "on_each_pair's_order": {"agree": 1, "disagree": 0}, "mean_difference": 0.0, "mean_absolute_difference_as_percent_of_the_mean_size": 2.1, "mean_absolute_difference_in_changes_between_members_as_percent_of_their_mean_size": 6.7}, "RPBE against r²SCAN+rVV10": {"on_each_member's_sign": {"agree": 2, "disagree": 0}, "on_each_pair's_order": {"agree": 1, "disagree": 0}, "mean_difference": 0.63, "mean_absolute_difference_as_percent_of_the_mean_size": 65.6, "mean_absolute_difference_in_changes_between_members_as_percent_of_their_mean_size": 93.3}, "ωB97M-V on a cluster against r²SCAN+rVV10": {"on_each_member's_sign": {"agree": 2, "disagree": 0}, "on_each_pair's_order": {"agree": 1, "disagree": 0}, "mean_difference": 0.37, "mean_absolute_difference_as_percent_of_the_mean_size": 38.5, "mean_absolute_difference_in_changes_between_members_as_percent_of_their_mean_size": 20.0}}}, {"quantity": "the adsorption energy, in eV", "methods_and_checks": ["Plane-wave PAW DFT on slabs in VASP 6.6.1, with no zero-point terms. A learned potential proposed the structures, r²SCAN+rVV10 converged them, and any other method is a single point on those. Where 17 saddles from the same search were set against experiments, mostly for small molecules on silicon and metals, r²SCAN+rVV10's energy from the gas was off by 0.38 eV on average (70% of their mean size), and too low in 16. Against seven measured activation energies of eliminations from silanes, halodisilanes and germanes in the gas, r²SCAN+rVV10 with zero-point terms was off by 0.18 eV on average (8%), and missed our mark on the changes between like reactions (0.28 eV off, or about 100% of their mean size). On those molecules ωB97M-V (7%) and CCSD(T) (5%) met our marks. The highest step of one atom's removal didn't predict the measured activation energies of eight whole etches of Si and SiO₂, and missed our mark. Three of those, all by halogens or their atoms, had a stage for which no path to a stable product was found, and the other five were off by 0.8 eV on average (about 80%). These checks, and any counts of repeated searches, are from calculations in our DFT code, another code. The quickest 26 of 28 steps that were searched afresh in both codes had the same sort of outcome, though in one a search found only a part of the path. Their r²SCAN+rVV10 barriers and other energies differed by a mean 0.018 eV (under 2%), and by at most 0.05 eV but for two reaction energies (0.13 and 0.28 eV), whose searches probably found different products. The other 2 weren't compared. RPBE has no dispersion term, so can put a state that dispersion binds, as it does a large adsorbed molecule, far too high. The methods' agreement is therefore also counted without it. A value “on a cluster” is a hybrid's on the slab, corrected to the named method on a cluster that is cut from it, and so isn't independent of that hybrid's."], "members": [{"member": "H₂O", "note": "Its own record lists a doubt.", "r²SCAN+rVV10": -1.08, "HSE06-D3(BJ)": -0.97, "rev-vdW-DF2": -1.02, "RPBE": -0.46, "ωB97M-V on a cluster": -0.95}, {"member": "none", "note": "Its own record lists a doubt.", "r²SCAN+rVV10": -0.57, "HSE06-D3(BJ)": -0.49, "rev-vdW-DF2": -0.52, "RPBE": -0.19, "ωB97M-V on a cluster": -0.52}], "agreement": {"margin": 0.03, "all methods but RPBE and ωB97M-V on a cluster": {"on_each_member's_sign": {"agree": 2, "disagree": 0}, "on_each_pair's_order": {"agree": 1, "disagree": 0}}, "all methods": {"on_each_member's_sign": {"agree": 2, "disagree": 0}, "on_each_pair's_order": {"agree": 1, "disagree": 0}}, "HSE06-D3(BJ) against r²SCAN+rVV10": {"on_each_member's_sign": {"agree": 2, "disagree": 0}, "on_each_pair's_order": {"agree": 1, "disagree": 0}, "mean_difference": 0.095, "mean_absolute_difference_as_percent_of_the_mean_size": 11.5, "mean_absolute_difference_in_changes_between_members_as_percent_of_their_mean_size": 5.9}, "rev-vdW-DF2 against r²SCAN+rVV10": {"on_each_member's_sign": {"agree": 2, "disagree": 0}, "on_each_pair's_order": {"agree": 1, "disagree": 0}, "mean_difference": 0.055, "mean_absolute_difference_as_percent_of_the_mean_size": 6.7, "mean_absolute_difference_in_changes_between_members_as_percent_of_their_mean_size": 2.0}, "RPBE against r²SCAN+rVV10": {"on_each_member's_sign": {"agree": 2, "disagree": 0}, "on_each_pair's_order": {"agree": 1, "disagree": 0}, "mean_difference": 0.5, "mean_absolute_difference_as_percent_of_the_mean_size": 60.6, "mean_absolute_difference_in_changes_between_members_as_percent_of_their_mean_size": 47.1}, "ωB97M-V on a cluster against r²SCAN+rVV10": {"on_each_member's_sign": {"agree": 2, "disagree": 0}, "on_each_pair's_order": {"agree": 1, "disagree": 0}, "mean_difference": 0.09, "mean_absolute_difference_as_percent_of_the_mean_size": 10.9, "mean_absolute_difference_in_changes_between_members_as_percent_of_their_mean_size": 15.7}}}, {"quantity": "the reaction energy, in eV", "methods_and_checks": ["Plane-wave PAW DFT on slabs in VASP 6.6.1, with no zero-point terms. A learned potential proposed the structures, r²SCAN+rVV10 converged them, and any other method is a single point on those. Where 17 saddles from the same search were set against experiments, mostly for small molecules on silicon and metals, r²SCAN+rVV10's energy from the gas was off by 0.38 eV on average (70% of their mean size), and too low in 16. Against seven measured activation energies of eliminations from silanes, halodisilanes and germanes in the gas, r²SCAN+rVV10 with zero-point terms was off by 0.18 eV on average (8%), and missed our mark on the changes between like reactions (0.28 eV off, or about 100% of their mean size). On those molecules ωB97M-V (7%) and CCSD(T) (5%) met our marks. The highest step of one atom's removal didn't predict the measured activation energies of eight whole etches of Si and SiO₂, and missed our mark. Three of those, all by halogens or their atoms, had a stage for which no path to a stable product was found, and the other five were off by 0.8 eV on average (about 80%). These checks, and any counts of repeated searches, are from calculations in our DFT code, another code. The quickest 26 of 28 steps that were searched afresh in both codes had the same sort of outcome, though in one a search found only a part of the path. Their r²SCAN+rVV10 barriers and other energies differed by a mean 0.018 eV (under 2%), and by at most 0.05 eV but for two reaction energies (0.13 and 0.28 eV), whose searches probably found different products. The other 2 weren't compared. RPBE has no dispersion term, so can put a state that dispersion binds, as it does a large adsorbed molecule, far too high. The methods' agreement is therefore also counted without it. A value “on a cluster” is a hybrid's on the slab, corrected to the named method on a cluster that is cut from it, and so isn't independent of that hybrid's. A relay comes back unchanged, so it can't change this energy. Any differences here only show which forms of the surface and the product each case's search found."], "members": [{"member": "H₂O", "note": "Its own record lists a doubt.", "r²SCAN+rVV10": -0.15, "HSE06-D3(BJ)": 0.07, "rev-vdW-DF2": -0.09, "RPBE": 0.26, "ωB97M-V on a cluster": -0.08}, {"member": "none", "note": "Its own record lists a doubt.", "r²SCAN+rVV10": -0.15, "HSE06-D3(BJ)": 0.08, "rev-vdW-DF2": -0.09, "RPBE": 0.26, "ωB97M-V on a cluster": -0.08}], "agreement": {"margin": 0.03, "all methods but RPBE and ωB97M-V on a cluster": {"on_each_member's_sign": {"agree": 0, "disagree": 2}, "on_each_pair's_order": {"agree": 0, "disagree": 0, "too_close_to_tell": 1}}, "all methods": {"on_each_member's_sign": {"agree": 0, "disagree": 2}, "on_each_pair's_order": {"agree": 0, "disagree": 0, "too_close_to_tell": 1}}, "HSE06-D3(BJ) against r²SCAN+rVV10": {"on_each_member's_sign": {"agree": 0, "disagree": 2}, "on_each_pair's_order": {"agree": 0, "disagree": 0, "too_close_to_tell": 1}, "mean_difference": 0.225, "mean_absolute_difference_as_percent_of_the_mean_size": 150.0, "mean_absolute_difference_in_changes_between_members_as_percent_of_their_mean_size": null}, "rev-vdW-DF2 against r²SCAN+rVV10": {"on_each_member's_sign": {"agree": 2, "disagree": 0}, "on_each_pair's_order": {"agree": 0, "disagree": 0, "too_close_to_tell": 1}, "mean_difference": 0.06, "mean_absolute_difference_as_percent_of_the_mean_size": 40.0, "mean_absolute_difference_in_changes_between_members_as_percent_of_their_mean_size": null}, "RPBE against r²SCAN+rVV10": {"on_each_member's_sign": {"agree": 0, "disagree": 2}, "on_each_pair's_order": {"agree": 0, "disagree": 0, "too_close_to_tell": 1}, "mean_difference": 0.41, "mean_absolute_difference_as_percent_of_the_mean_size": 273.3, "mean_absolute_difference_in_changes_between_members_as_percent_of_their_mean_size": null}, "ωB97M-V on a cluster against r²SCAN+rVV10": {"on_each_member's_sign": {"agree": 2, "disagree": 0}, "on_each_pair's_order": {"agree": 0, "disagree": 0, "too_close_to_tell": 1}, "mean_difference": 0.07, "mean_absolute_difference_as_percent_of_the_mean_size": 46.7, "mean_absolute_difference_in_changes_between_members_as_percent_of_their_mean_size": null}}}]}